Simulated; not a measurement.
{"formula": "MgMo3S4", "space_group": "P-1", "property": "spin–orbit splittings at the band edges", "method": {"name": "r²SCAN with spin–orbit coupling", "program": "dft", "known_error": "In our tests on 11 semiconductors with no atom heavier than tellurium, r²SCAN's split-off energies were typically 5% under the measured ones (in Carrier and Wei, arXiv:cond-mat/0403409), while its gaps are usually too narrow, and its spin splittings have had only one test against measurement (Sakano et al., arXiv:1205.3005)."}, "notes": ["The bands, and so the gap, were made self-consistent with spin–orbit coupling, with no atom moved.", "The crystal has an inversion, which with time reversal keeps every level twofold, so no band's spins are split.", "Coordinates of k are in the reciprocal axes of the conventional cell.", "The remaining notes are on the crystal's structure and ground state.", "The gap in r²SCAN is typically 20 to 30% too narrow, by our tests."], "values": {"r²SCAN_gap_without_the_coupling_eV": 1.34, "r²SCAN_gap_with_the_coupling_eV": 1.34, "valence_top_at": "near k = (0.29, 0.08, 0.17)", "conduction_bottom_at": "near k = (0.16, −0.22, 0.53)", "valence_spin_splitting_meV": 0, "valence_spin_splitting_coefficient_α_eV_Å": 0, "conduction_spin_splitting_meV": 0, "conduction_spin_splitting_coefficient_α_eV_Å": 0}, "structure": {"cell": {"a": 6.571, "b": 6.627, "c": 6.691, "alpha": 100.07, "beta": 90.94, "gamma": 98.09}, "sites": [["Mg", "2i", 0.0167, 0.209, 0.3973], ["Mo", "2i", 0.2306, 0.4043, 0.0438], ["Mo", "2i", 0.4164, 0.5313, 0.7359], ["Mo", "2i", 0.4589, 0.7718, 0.1039], ["S", "2i", 0.1441, 0.7061, 0.902], ["S", "2i", 0.2028, 0.1731, 0.7101], ["S", "2i", 0.2688, 0.6232, 0.3872], ["S", "2i", 0.364, 0.1384, 0.2106]], "relaxed_in": "r²SCAN", "starting_structure": "a calculated one from the Alexandria database"}, "ground_state": {"method": "r²SCAN", "program": "dft", "energy_above_hull_meV_per_atom": 0, "magnetic_order": "none"}, "notes_on_the_results": {"notes": ["Without the coupling, neither edge is a threefold level that lies clear of the other bands, so no split-off energy is given."]}, "run_times": {"this_property": ["r²SCAN+SOC single point with band energies (16 atoms, 36 k-points, with a search for the band edges over many further k-points): 19 s on 16 vCPUs (AMD EPYC)."]}}